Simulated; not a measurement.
{"formula": "Bi2Te2Se", "space_group": "P2_1/m", "property": "Seebeck coefficient against doping and temperature", "of": {"carriers": "electrons"}, "method": {"name": "Boltzmann equation at a constant relaxation time, on HSE06's bands with spin–orbit coupling, as our own script fitted them to its levels and r²SCAN's", "program": "The DFT code and BoltzTraP2 26.3.1", "known_error": "In our tests on five undoped semimetals at 300 K, it had the wrong sign in two, and missed the measured coefficients by 8 to 79 μV/K, while it gave another, Fe₂VAl, a false gap of about 1 eV. In later tests with the DFT code on ScAs and WSi₂, whose bands overlap by over 1 eV, it had the right signs, and missed their small coefficients by up to 7 μV/K. In our tests on 16 doped crystals with gaps under 1 eV in r²SCAN, it missed 66 measured coefficients by 20 μV/K in the median, and nine in ten by under 70. Our checks add no k-points between the lines that a note describes, so a value can occasionally be off by several times what they show, above all where many bands cross near an edge, as in a supercell."}, "notes": ["The undoped values hang on the gap, and the coefficient above all on the assumption that electrons and holes have the same relaxation time.", "Each mass is that of one parabolic band with as many electrons and the same conductivity or Seebeck coefficient. Those are of the electrons alone, and count the undoped crystal's own among them.", "While one sign of carrier conducts, the coefficient depends on how the relaxation time changes with energy, and not on its length. The second set of values has scattering in proportion to the density of states, which in doped crystals missed measurements by more, nearly always falling short, and sometimes had the wrong sign.", "Doping only moves the Fermi level in the static crystal's bands, which is crude at 10²¹ per cm³. Phonon drag and polarons are left out, and whether the crystal can be so doped or so heated isn't calculated.", "The remaining notes are on the crystal's structure and ground state.", "The ground state's two gaps alone don't show whether spin–orbit coupling has inverted the bands.", "Without spin–orbit coupling, the gap in r²SCAN+rVV10 of a compound of Pb, Bi or Po can be far wider than the real one, as it is in PbTe and Bi₂Te₃.", "With spin–orbit coupling a gap in r²SCAN+rVV10 is usually too narrow, unless the bands are inverted, so it needn't be nearer the real one than the gap without."], "caution": "Some of these results are doubtful; see the notes after them.", "structure": {"cell": {"a": 6.26, "b": 4.349, "c": 12.386, "beta": 101.61}, "sites": [["Bi", "2e", 0.1125, 0.25, 0.1495], ["Bi", "2e", 0.2796, 0.25, 0.5878], ["Te", "2e", 0.6333, 0.25, 0.2397], ["Te", "2e", 0.8106, 0.25, 0.6152], ["Se", "2e", 0.7451, 0.25, 0.9628]], "relaxed_in": "r²SCAN+rVV10", "starting_structure": "a calculated one from the Alexandria database"}, "values": {"net_doping_per_cm3": [1e+18, 1e+19, 1e+20, 1e+21], "seebeck_coefficient_microvolt_per_K": {"300 K": [-248, -183, -101, -24], "600 K": [-147, -184, -185, -51], "900 K": [-142, -152, -192, -73]}, "seebeck_coefficient_with_scattering_by_density_of_states_microvolt_per_K": {"300 K": [-264, -123, 2, -29], "600 K": [-162, -148, -59, -54], "900 K": [-132, -130, -105, -61]}, "seebeck_coefficient_by_axis_microvolt_per_K": {"best conducting": {"300 K": [-271, -186, -119, -26], "600 K": [-219, -240, -206, -54], "900 K": [-217, -221, -222, -75]}, "second": {"300 K": [-240, -169, -55, -25], "600 K": [-35, -86, -118, -51], "900 K": [23, 7, -92, -77]}, "third": {"300 K": [-157, -191, -77, 21], "600 K": [-8, -70, -129, 9], "900 K": [26, 11, -84, -24]}}, "conductivity_over_relaxation_time_1e18_per_ohm_m_s": {"300 K": [0.24, 1.4, 10, 75], "600 K": [2.1, 2.5, 9.6, 71], "900 K": [6.4, 6.6, 11, 66]}, "conductivity_over_relaxation_time_by_axis_1e18_per_ohm_m_s": {"best conducting": {"300 K": [0.43, 2.5, 21, 200], "600 K": [4.0, 4.9, 21, 190], "900 K": [13, 14, 25, 170]}, "second": {"300 K": [0.18, 1.0, 5.7, 18], "600 K": [1.4, 1.6, 4.5, 17], "900 K": [3.6, 3.6, 4.6, 17]}, "third": {"300 K": [0.096, 0.51, 3.8, 9.8], "600 K": [0.94, 1.0, 3.0, 8.8], "900 K": [2.4, 2.4, 3.0, 8.3]}}, "undoped_seebeck_coefficient_microvolt_per_K": {"300 K": -168, "600 K": -142, "900 K": -140}, "undoped_seebeck_coefficient_with_scattering_by_density_of_states_microvolt_per_K": {"300 K": -298, "600 K": -164, "900 K": -133}, "undoped_seebeck_coefficient_by_axis_microvolt_per_K": {"best conducting": {"300 K": -218, "600 K": -216, "900 K": -216}, "second": {"300 K": -164, "600 K": -28, "900 K": 24}, "third": {"300 K": 9, "600 K": 0, "900 K": 27}}, "undoped_conductivity_over_relaxation_time_1e18_per_ohm_m_s": {"300 K": 0.17, "600 K": 2.1, "900 K": 6.3}, "undoped_conductivity_over_relaxation_time_by_axis_1e18_per_ohm_m_s": {"best conducting": {"300 K": 0.29, "600 K": 3.9, "900 K": 13}, "second": {"300 K": 0.13, "600 K": 1.4, "900 K": 3.6}, "third": {"300 K": 0.078, "600 K": 0.93, "900 K": 2.4}}, "undoped_carriers_of_each_sign_per_cm3": {"300 K": 9.1e+17, "600 K": 1.5e+19, "900 K": 5.6e+19}, "fermi_level_above_the_conduction_band_bottom_eV": {"300 K": [-0.03, 0.03, 0.15, 0.36], "600 K": [-0.01, 0.0, 0.11, 0.36], "900 K": [0.01, 0.01, 0.08, 0.35]}, "conductivity_mass_in_electron_masses": {"300 K": [0.2, 0.21, 0.28, 0.38], "600 K": [0.26, 0.26, 0.3, 0.4], "900 K": [0.32, 0.32, 0.33, 0.42]}, "seebeck_mass_in_electron_masses": {"300 K": [0.37, 0.39, 0.79, 0.8], "600 K": [0.67, 0.69, 0.94, 0.86], "900 K": [0.92, 0.93, 0.98, 0.84]}, "highest_power_factor_over_relaxation_time_1e10_W_per_m_K2_s": {"300 K": 24, "600 K": 46, "900 K": 61}, "doping_at_that_power_factor_per_cm3": {"300 K": 3e+20, "600 K": 3e+20, "900 K": 4e+20}, "seebeck_coefficient_at_that_power_factor_microvolt_per_K": {"300 K": -90, "600 K": -131, "900 K": -147}, "with_a_coefficient_of_at_least_100_microvolt_per_K": {"highest_power_factor_over_relaxation_time_1e10_W_per_m_K2_s": {"300 K": 22}, "doping_at_that_power_factor_per_cm3": {"300 K": 2e+20}, "seebeck_coefficient_at_that_power_factor_microvolt_per_K": {"300 K": -100}}, "gap_of_these_bands_eV": 0.17}, "ground_state": {"method": "r²SCAN+rVV10", "program": "dft", "energy_above_hull_meV_per_atom": 95, "magnetic_order": "none"}, "notes_on_the_results": {"notes": ["The bands are r²SCAN's, corrected by a fit to HSE06's own levels at 36 k-points. Near the edges the fit misses a point that is left out of it by about 4 meV, on average.", "The bands have a gap of 0.17 eV, against a gap of 0.10 eV in r²SCAN with spin–orbit coupling. HSE06 was made self-consistent on a thin k-mesh, which can widen a narrow gap by about 0.05 eV.", "The sums count the calculated bands' states within 1.2 eV of the band edges, with BoltzTraP2's limit on the Fermi function's argument (fd._FD_XMAX) set to 60. For the second set, our script finds the mean squared velocity at each energy in bins of 0.005 meV, on up to eight randomly shifted k-meshes.", "BoltzTraP2 interpolated the bands from 4,527 k-points that symmetry leaves distinct, and misses further points near the edges by about 1 meV. The crystal's lattice planes lie up to 12.1 Å apart, so each k-point near a band edge was put on a line of 16 across the zone, at right angles to those planes. As a check, the sums were repeated with lines of half as many, and with a Fourier series that is smoother from one line to the next, and on a coarser mesh of the interpolated bands, each time with other random shifts. That changes the given tables of Seebeck coefficients and conductivities by 3% or less, with a coefficient's size taken as at least 86 μV/K and at most 500.", "The undoped crystal's own electrons and holes change the coefficient by 10 μV/K or more up to 10¹⁸ per cm³ at 300 K, up to 10¹⁹ at 600 K and up to 10²⁰ at 900 K, and the second set's often at heavier doping and lower temperature too. Those values hang on the gap, and on giving electrons and holes the same relaxation time.", "The values without an axis are for grains of all orientations side by side. In so low a symmetry the axes are the conductivity's principal ones, which are found anew at each doping and temperature. It can conduct under 5% as well along the third as it does at best, so the coefficient there is of little use, and a few carriers of the other sign can set it.", "The highest power factor is sought among the dopings of 10¹⁷ to 10²¹ per cm³ that give the coefficient the carriers' own sign, and leave the Fermi level within 0.5 eV of the gap. At 300 K its coefficient is under 100 μV/K in size, so the carriers' own conduction of heat would leave a poor thermoelectric.", "The remaining notes are on the crystal's structure and ground state.", "Started from a learned potential's guess instead, DFT relaxes the crystal into another form, with space group P2_1/m and 34.88 Å³ per atom, which is 52 meV per atom lower.", "The crystal lies 95 meV per atom above another structure of this formula, one from the Materials Project in space group R-3m."]}, "run_times": {"this_property": ["r²SCAN single point, 2 runs (10 atoms): 8 s (36 k-points) and 16 s (120 k-points) on 4 vCPUs (AMD EPYC).", "r²SCAN single point with band energies, 3 runs (10 atoms, 72 k-points): from 10 s (bands at 88 k-points) to 17 s (bands at 128 k-points) on 16 vCPUs (AMD EPYC), summing to 41 s.", "r²SCAN single point with band energies, 2 runs (10 atoms, 72 k-points): 16 s (bands at 17 k-points) and 19 s (bands at 34 k-points) on 4 vCPUs (AMD EPYC).", "r²SCAN+SOC single point with band energies, 13 runs (10 atoms, 60 k-points): from 17 s (bands at 8 k-points) to 62 s (bands at 83 k-points) on 16 vCPUs, summing to 8.8 min.", "Gaussian-process model of a hybrid's correction to the bands, 3 runs: 2 to 4 s each on 4 vCPUs (AMD EPYC), summing to 9 s.", "HSE06+SOC single point with band energies, 2 runs (10 atoms, 12 k-points, light settings): 1.9 min (bands at 12 k-points) and 2.7 min (bands at 18 k-points) on 16 vCPUs.", "r²SCAN+SOC single point with band energies, 40 runs (10 atoms, 60 k-points): from 34 s (bands at 95 k-points) to 3.9 min (bands at 96 k-points) on 16 vCPUs (Intel Xeon), summing to 80 min.", "BoltzTraP2, band interpolation and Boltzmann transport, 3 runs (10 atoms, 9 bands, 4,527 irreducible k-points): 3.2 to 4.7 min each on 16 vCPUs (AMD EPYC), summing to 11 min.", "BoltzTraP2, band interpolation and Boltzmann transport (10 atoms, 9 bands, 2,271 irreducible k-points): 89 s on 4 vCPUs (AMD EPYC).", "Together these used 28 vCPU-hours."]}}